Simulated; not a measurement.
{"formula": "ScZn2In", "space_group": "Cmcm", "property": "electric field gradients and quadrupole couplings", "method": {"name": "r²SCAN", "program": "dft", "known_error": "In our tests on 74 crystals, 83 quadrupole couplings of various elements lay typically 10% from the measured ones, and within 25% four times in five, though small ones can be far off."}, "notes": ["The gradients are for atoms at rest. Vzz is the tensor's principal value of largest size. A coupling is the size of eQVzz/h, for the isotope's tabulated quadrupole moment Q (Stone, IAEA, INDC(NDS)-0833, 2021).", "Spin–orbit coupling is left out, which can move the gradients at and beside In. In our tests it moved some heavy elements' by next to nothing, and Bi's in Bi₂Se₃ by over half."], "caution": "Some of these results are doubtful; see the notes after them.", "values": {"sites": {"Sc": {"Vzz_1e21_V_per_m2": -0.51, "asymmetry": 0.8, "isotope": "45Sc", "quadrupole_coupling_size_MHz": 2.73, "highest_NQR_line_MHz": 0.544}, "Zn": {"Vzz_1e21_V_per_m2": 3.08, "asymmetry": 0.17, "isotope": "67Zn", "quadrupole_coupling_size_MHz": 9.09, "highest_NQR_line_MHz": 2.71}, "In": {"Vzz_1e21_V_per_m2": 11.3, "asymmetry": 0.39, "Vzz_axis": "along b", "isotope": "115In", "quadrupole_coupling_size_MHz": 210, "highest_NQR_line_MHz": 34.6}}}, "structure": {"cell": {"a": 6.017, "b": 10.604, "c": 4.556}, "sites": [["Sc", "4c", 0, 0.1683, 0.25], ["Zn", "8g", 0.2331, 0.9232, 0.25], ["In", "4c", 0, 0.6533, 0.25]], "relaxed_in": "r²SCAN", "starting_structure": "a calculated one from the Open Quantum Materials Database"}, "ground_state": {"method": "r²SCAN", "program": "dft", "energy_above_hull_meV_per_atom": 56, "magnetic_order": "none"}, "notes_on_the_results": {"notes": ["By Löwdin's projections, In's p orbital along the axis of Vzz holds 0.93 electrons, and the two across it 1.08 each on average. These counts move charge from anions to cations, so they compare only between sites with like neighbours, and to about 0.03 electron. In our tests an imbalance of under 0.2 electron followed the gradient poorly.", "At Sc and Zn, a coarser mesh of k-points may change the gradient by up to a quarter, or by 0.04 × 10²¹ V/m² where it is small.", "Where the asymmetry is near 1, Vzz's sign and axis say little."]}, "run_times": {"this_property": ["r²SCAN single point with electric field gradients, 2 runs (8 atoms): 10 s (1,280 k-points) and 19 s (2,808 k-points) on 16 vCPUs (AMD EPYC).", "r²SCAN single point (8 atoms, 576 k-points): 19 s on 4 vCPUs (AMD EPYC).", "Together these used 9.0 vCPU-minutes."]}}